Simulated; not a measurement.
{"property": "binding of a point defect to a dislocation", "host": "AlAs", "host_structure": "zinc-blende", "dislocation": "30° Shockley partial", "burgers_vector": "1/6⟨112⟩, 2.32 Å long", "line": "⟨110⟩", "glide_plane": "{111}", "core": "Al core", "form": "glide set, with its core atoms paired along the line", "defect": "B in place of Al", "series": ["Substitutes for Al, and its vacancy, at the 30° Shockley partial (Al core) in AlAs, by defect", "B in place of Al at the dislocations of AlAs, by dislocation"], "definition": "The defect's energy in the perfect crystal less that at its best place found at the core, each over the same cell without it, so that a positive value means attraction. The defect is defined by the atoms added and removed, and may take any shape. The main value has the Fermi level at the middle of each method's own gap, and on each side the charge that HSE06 makes stable there, among those found. The cores' own bands keep their filling.", "cell": "A periodic cell of 576 atoms, 16.1 Å long along the line, has two straight dislocations of opposite sign, joined by a ribbon of intrinsic stacking fault. Each lies 19 Å from the nearest other, and the cell was strained to cancel its mean stress, except along the line. The two cores are chemically unlike, and can carry opposite charges, which shifts each one's electrostatic potential. One dislocation takes the defect.", "method": "Plane-wave PAW DFT in our DFT code, at 0 K, with no vibrations or spin–orbit coupling. Every run has a cutoff of 330 eV (the middle of its fade, and below the program's default for many elements), with our DFT code's larger frozen core for As, and Gaussian smearing of 0.01 eV. r²SCAN relaxed the structures, at its own lattice. The values in HSE06 and a dielectric-dependent r²SCAN hybrid (12.1% exact exchange, which is 1/ε∞ in r²SCAN) are single points on those. Each supercell's energy follows our DFT code's search for lower electronic states, magnetic ones included. The reference is a perfect supercell of 576 atoms with the same length along the line. Forces are under 0.02 eV/Å, at the k-point (¼, ¼, ¼). Charged cells have Kumagai and Oba's correction, with r²SCAN's static permittivity (a mean of 10.3), and the two cells are aligned by the potential at the atoms farthest from the cores. A charge counts only where our own test finds its carriers bound to the defect, and not spread through the cell or along a core. A carrier that only a hybrid's own relaxation would trap is missed.", "search": "At the core the learned potential PET-MAD made 62 relaxations, from unlike sites and from random leaps. At each charge of the main search another learned potential relaxed 42 starts. DFT relaxed 16 structures: the lowest of those and some sites picked for their strain or bonding, and at other charges its own lowest and some with a bond opened. The perfect crystal was searched likewise, with 6 in DFT.", "known_errors": "This kind of calculation missed its small check against measurements. In Si, r²SCAN binds neutral O 44% and neutral B 90% more strongly than measured, and neutral Au 53% more weakly, though measurements average over sites. A weaker check of sites, mostly against images of nitride alloys, passed with 9 of 10: in eight cases in GaN, AlN and diamond (four from one experiment) r²SCAN puts the solute on the observed side of the core, as its size alone would, and in GaN it picks the dislocation that gathers more Al, but not the one that gathers more Mg. Binding energies in other hosts, and the charge levels, are unchecked. In 15 repeats, a cell with 1.8 times the atoms changed r²SCAN's binding by 0.025 eV (3%) on average, and by up to 0.08 eV (20%) for a charged dopant in GaAs. In 5, a longer line changed it by 0.016 eV (1%) on average. In 29 random cases, two searches from different seeds, one twice as wide and neither with exchanges of atoms, gave main values within 0.05 eV in 25. For a vacancy and an interstitial in SiC they differed by 0.6 and 0.7 eV (19 and 66%). In 6 cases the energy at some charge differed by over 0.1 eV, so the other charges and the levels are less sure. On 67 bindings in 14 semiconductors, r²SCAN in VASP differed by 0.024 eV (2%) on average, and at most by 0.18 eV (43%), for Cu in InP. That leaves out five in which VASP ended in another spin state, and those in which it gave no value. In 58 tests of r²SCAN, PBEsol and RPBE on small cells, these settings gave forces within 0.5% of those at 600 eV with the default cores.", "charge": {"at_the_core": 0, "in_the_perfect_crystal": 0}, "binding_energy_eV": {"r²SCAN": 0.74, "HSE06": 0.69, "dielectric-dependent r²SCAN hybrid": 0.75}, "agreement": "All find attraction. They span 0.06 eV, or 8% of their mean size.", "by_charge": {"+2": {"r²SCAN at the core": "3 As + 1 Al at 2.12–2.25 Å, 0.0 μB, but not stable while the clean core is neutral, so the core itself may hold these carriers", "r²SCAN in the perfect crystal": "leaves holes in a band"}, "+1": {"r²SCAN at the core": "3 As + 1 Al at 2.12–2.25 Å, 1.0 μB, but not stable while the clean core is neutral, so the core itself may hold these carriers", "r²SCAN in the perfect crystal": "not calculated"}, "0": {"r²SCAN at the core": "3 As + 1 Al at 2.12–2.24 Å, 0.0 μB", "r²SCAN in the perfect crystal": "4 As at 2.17–2.18 Å, 0.0 μB", "binding_eV": {"r²SCAN": 0.74, "HSE06": 0.69}}, "−2": {"r²SCAN at the core": "changes the other dislocation's bonds, probably by passing carriers to it", "r²SCAN in the perfect crystal": "leaves electrons in a band"}}, "charge_levels": {"about": "Transitions between the charges that count, in eV above the perfect crystal's valence edge, so with no shallow, hydrogen-like ones. HSE06 has only the charges that r²SCAN makes stable in or near its gap, at the core or in the crystal. The core's are given only within the window in which the clean core stays neutral, as judged by the clean array's bands and by opening a bond to trap two carriers.", "r²SCAN": {"crystal's_gap": 1.81, "in_the_perfect_crystal": "none found", "window": [0.69, 1.4], "at_the_core": "none found", "binding_eV_with_the_Fermi_level_at_the_window's_ends": [0.75, 0.74]}, "HSE06": {"crystal's_gap": 2.09, "in_the_perfect_crystal": "none found", "window": [0.86, 1.83], "at_the_core": "none found", "binding_eV_with_the_Fermi_level_at_the_window's_ends": [0.69, 0.69]}}, "by_place": {"about": "r²SCAN's binding at each unlike place that it relaxed, with the charge 0 there and in the perfect crystal. It leaves out 2 where the defect didn't hold that charge or the other dislocation changed, which may be lower.", "columns": ["x from the core's middle (Å)", "y", "the clean site's volume (% over the crystal's)", "nearest atoms", "binding (eV)"], "rows": [[0.1, 0.6, 1.9, "3 As + 1 Al at 2.12–2.24 Å", 0.74], [0.1, 0.6, 0.9, "3 As + 1 Al at 2.13–2.24 Å", 0.71], [-1.0, 3.8, -4.9, "4 As at 2.13–2.17 Å", 0.36], [-9.8, -9.5, 0.1, "4 As at 2.17–2.18 Å", -0.01, "between the dislocations"], [1.9, -2.9, 4.5, "4 As at 2.18–2.26 Å", -0.41]]}, "structures_in_r²SCAN": {"about": "Of the main states. Atoms are given in Å from the guest, with z along the line, and at the core y normal to {111}. The crystal's nearest neighbours are 2.46 Å apart. A Löwdin charge depends on its basis, and suits only a comparison of the two places.", "clean_core": {"period_ang": 8.03, "in_8.03_ang_of_line": {"rings_of_3_4_5_or_7_atoms": {"5": 3}, "atoms_without_their_four_usual_neighbours": {"Al bonded to 1 Al and 3 As": 2}}, "shortest_and_longest_bonds_ang": {"Al–As": [2.41, 2.56], "Al–Al": [2.59, 2.59]}, "least_and_greatest_bond_angle_deg": [87, 128]}, "at_the_core": {"ang_from_the_core's_middle": 0.6, "side": "the extra half-plane's (compressed)", "clean_site's_Voronoi_volume_percent_over_the_crystal's": 1.9, "clean_site's_neighbours": {"Al": 1, "As": 3}, "electron's_potential_energy_at_the_clean_site_over_the_far_atoms'_eV": 0.93, "nearest_atoms": "3 As + 1 Al at 2.12–2.24 Å", "ang_off_its_site": 0.05, "host_atoms_that_moved_over_0.3_bonds": 0, "Lowdin_charge_e": -0.51, "moment_added_to_the_cell_muB": 0.0, "atoms": ["B 0.00 0.00 0.00", "As -1.85 -0.96 -0.37", "As 0.01 2.05 -0.62", "As 1.75 -0.97 -0.97", "Al 0.11 -0.03 2.24", "Al 3.29 -0.32 0.88", "Al -1.09 3.10 1.32", "Al -3.20 -0.30 1.61", "As 2.17 -1.14 2.89", "Al 2.28 2.97 -0.82", "Al -1.73 -3.44 -0.02", "Al -3.09 -0.25 -2.41", "As 0.07 2.23 3.26", "Al -1.06 2.95 -2.64", "As -1.86 -1.03 3.55", "Al 1.76 -3.44 -1.48", "As 3.47 2.15 1.13", "As -3.35 2.18 1.49", "Al 3.12 -0.26 -2.98"]}, "in_the_perfect_crystal": {"nearest_atoms": "4 As at 2.17–2.18 Å", "ang_off_its_site": 0.0, "host_atoms_that_moved_over_0.3_bonds": 0, "Lowdin_charge_e": -0.33, "moment_added_to_the_cell_muB": 0.0, "relaxation_volume_from_the_cell's_pressure_ang3": -20.9, "atoms": ["B 0.00 0.00 0.00", "As 0.00 2.17 0.00", "As -2.05 -0.73 0.00", "As 1.02 -0.72 -1.78", "As 1.02 -0.72 1.78", "Al -1.14 3.20 1.97", "Al -1.14 3.20 -1.97", "Al -3.39 0.01 1.97", "Al -3.39 0.01 -1.97", "Al 2.28 3.20 0.00", "Al -2.26 -3.21 0.00", "Al 1.13 -3.21 -1.96", "Al 1.13 -3.21 1.96", "Al 3.41 0.01 1.96", "Al 3.41 0.01 -1.96", "Al -0.01 0.00 3.94", "Al -0.01 0.00 -3.94"]}}, "run_times": ["r²SCAN relaxation of the host alone in the dipole's cell, with a search for lower electronic states, in our DFT code (576 atoms): 28 s on one H100.", "a search of a defect's sites and shapes, with the learned potential PET-MAD, 2 runs (576 atoms): 118 to 144 s each on 16 vCPUs (Intel Xeon).", "r²SCAN relaxation of the defect in the dipole's cell, with a search for lower electronic states, in our DFT code, 16 runs (576 atoms): 27 to 61 s each on one H100.", "relaxations with a learned potential, and not DFT, 7 runs (576 atoms): 2 to 10 s each on one shared H100.", "r²SCAN relaxation of the host after the guest has left, in the dipole's cell, with a search for lower electronic states, in our DFT code (576 atoms): 46 s on one H100.", "HSE06 single point of the defect in the dipole's cell, with a search for lower electronic states, in our DFT code, 3 runs (576 atoms): 50 to 54 s each on one H100.", "HSE06 single point of the host alone in the dipole's cell, with a search for lower electronic states, in our DFT code (576 atoms): 48 s on one H100.", "r²SCAN relaxation of carriers that the clean core traps, in the dipole's cell, with a search for lower electronic states, in our DFT code, 2 runs (576 atoms): 27 to 141 s each on one H100.", "HSE06 single point of carriers that the clean core traps, in the dipole's cell, with a search for lower electronic states, in our DFT code (576 atoms): 49 s on one H100.", "dielectric-dependent r²SCAN hybrid single point of the defect in the dipole's cell, with a search for lower electronic states, in our DFT code (576 atoms): 71 s on one H100.", "dielectric-dependent r²SCAN hybrid single point of the host alone in the dipole's cell, with a search for lower electronic states, in our DFT code (576 atoms): 67 s on one H100.", "r²SCAN relaxation of the host alone in the perfect supercell, with a search for lower electronic states, in our DFT code (576 atoms): 24 s on one H100.", "r²SCAN relaxation of the defect in the perfect supercell, with a search for lower electronic states, in our DFT code, 6 runs (576 atoms): 26 to 39 s each on one H100.", "HSE06 single point of the defect in the perfect supercell, with a search for lower electronic states, in our DFT code (576 atoms): 51 s on one H100.", "HSE06 single point of the host alone in the perfect supercell, with a search for lower electronic states, in our DFT code (576 atoms): 50 s on one H100.", "dielectric-dependent r²SCAN hybrid single point of the defect in the perfect supercell, with a search for lower electronic states, in our DFT code (576 atoms): 70 s on one H100.", "dielectric-dependent r²SCAN hybrid single point of the host alone in the perfect supercell, with a search for lower electronic states, in our DFT code (576 atoms): 72 s on one H100."]}